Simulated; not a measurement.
{"formula": "CaTi2O4", "space_group": "I4_1/a", "property": "relaxed structure and formation energy", "method": {"name": "r²SCAN+U (U = 1.4 eV on Ti)", "program": "dft", "known_error": "On oxides and halides with a U in our tests, it missed measured formation enthalpies by 0.03 eV per atom and volumes by 1% on average. Its competing phases and elements may have used any of our builds. Put on one zero, their energies agreed within 0.13 meV per atom in nine of ten, but about one magnetic run in fifty ended in another state."}, "notes": ["A learned potential took the relaxation's first steps, and DFT finished it. No distortion of lower symmetry was looked for, except any that an order of spins or orbitals brings, so the crystal may be unstable against one.", "The hull is built from a list of measured and predicted phases of these elements, in the same method. Most of those were relaxed by a learned potential and then loosely by DFT, which in a few left the potential's cell as it was.", "The energies of the metals with a U, and of O₂, F₂ and Cl₂, each have a shift that is fitted to measured formation enthalpies.", "The formation energy is relative to fcc Ca, Ti's fitted energy and O₂'s fitted energy.", "Its gap is called direct or indirect in the zone of the magnetic cell, which is twice as large as the crystal's primitive cell and folds its bands.", "In our tests on six oxides and oxyhalides of Ti or V with one d electron, the gap in r²SCAN with a U was 0.1 to 0.7 eV too narrow in three, but about 0.8 too wide in the three whose measured gaps are only 0.1 to 0.2 eV.", "r²SCAN+U can choose the wrong magnetic order, or give one to a crystal that really has none.", "A U can give moments to a compound with one d electron that really has none, as it does the metal SrVO₃, and VO₂, whose ions really pair.", "With a U, an order of the d orbitals can distort a crystal far more than it really does."], "caution": "Some of these results are doubtful; see the notes after them.", "structure": {"origin_choice": 2, "cell": {"a": 6.241, "c": 9.089}, "sites": [["Ca", "4a", 0, 0.25, 0.125], ["Ti", "8d", 0, 0, 0.5], ["O", "16f", 0.0133, 0.0343, 0.7319]], "relaxed_in": "r²SCAN+U (U = 1.4 eV on Ti)", "before_relaxation": {"source": "a calculated one from the Open Quantum Materials Database", "space_group": "Fd-3m", "origin_choice": 2, "cell": {"a": 8.795}, "sites": [["Ca", "8a", 0.125, 0.125, 0.125], ["Ti", "16d", 0.5, 0.5, 0.5], ["O", "32e", 0.2665, 0.2665, 0.2665]]}}, "values": {"formation_energy_eV_per_atom": -3.209, "energy_above_hull_meV_per_atom": 72, "band_gap_eV": 1.48, "gap_is_direct": false, "least_direct_gap_eV": 1.54, "density_g_per_cm3": 3.75, "volume_Å3_per_atom": 12.64, "magnetic_order": "antiferromagnetic", "kind_of_order_is_decided_in_this_method": true, "net_moment_μB_per_formula_unit": 0.0, "dimensions_of_bonding": 3, "is_polar": false, "nearest_neighbours_Å": {"Ti–O": 2.01, "Ca–O": 2.2}, "neighbours": {"Ca": "4 O at 2.20 Å [CaO₄ tetrahedron]", "Ti": "6 O (2 at 2.01, 2 at 2.12 and 2 at 2.13 Å) [TiO₆ octahedron, angles 80 to 100°]", "O": "3 Ti (1 at 2.01, 1 at 2.12 and 1 at 2.13 Å) and 1 Ca at 2.20 Å"}, "shortest_distances_of_other_pairs_Å": {"Ti–Ti": 3.12, "Ca–Ti": 3.67, "Ca–Ca": 3.86}, "lowest_mixture_of_other_formulas": [{"formula": "CaTiO3", "space_group": "Pnma", "share_of_atoms": 0.714, "formation_energy_eV_per_atom": -3.455, "structure_is_from": "the Materials Project"}, {"formula": "Ti2O3", "space_group": "Immm", "share_of_atoms": 0.238, "formation_energy_eV_per_atom": -3.146, "structure_is_from": "OQMD"}, {"formula": "Ti", "share_of_atoms": 0.048}], "energy_above_that_mixture_meV_per_atom": 7}, "measured": ["Measured on CaTi2O4 (Cmcm): volume 10.87 Å³/atom (diffraction)."], "notes_on_the_results": {"notes": ["The crystal's relaxation began in space group Fd-3m with 14 atoms in the primitive cell, and didn't keep that symmetry.", "Through its 4 O, Ca shares corners with 12 Ti. Through its 6 O, Ti shares edges with 6 Ti, and corners with 6 Ca.", "The crystal lies 72 meV per atom above another structure of this formula, a measured one (COD 1008153) in space group Cmcm. That structure has a formation energy of −3.281 eV per atom and 11.1 Å³ per atom, and is listed with 14 atoms in its primitive cell. On its own mesh of k-points, that structure's gap is 1.2 eV in r²SCAN+U (a full calculation may find another magnetic order, and a gap that differs by about 1 eV).", "The lowest calculated mixture of competing phases rests on the fitted energy of Ti, with which that metal's compounds are usually off by 0.1 eV for each of its atoms, and seldom by over 0.3. Alloys and other metal-rich compounds of Ti are left out in r²SCAN+U, and one of them might lower the mixture.", "Occupations of the d shells' natural orbitals, out of 1 for each spin, with U = 1.4 eV on Ti: Ti, majority 0.96, 0.25, 0.19, 0.12, 0.11 and minority 0.22, 0.19, 0.11, 0.10, 0.07.", "The electrons with a U may settle in several states, and this is the lowest that a search found in this cell. The orbitals with a U have less symmetry than the starting structure, and the atoms were free to follow."]}, "run_times": {"relaxation_and_ground_state": ["The learned potential PET-MAD, first guess at the structure, which DFT may not use (14 atoms): 11 s on 4 vCPUs (AMD EPYC).", "r²SCAN+U single point, 2 runs (14 atoms, 4×4×4 k-mesh, spin-polarised): 11 to 18 s each on 4 vCPUs (AMD EPYC).", "r²SCAN+U search for the lowest filling of the orbitals, 3 runs (spin-polarised, light settings): from 26 s (28 atoms, 8 k-points) to 7.4 min (14 atoms, 16 k-points) on 4 vCPUs (AMD EPYC), summing to 9.7 min.", "r²SCAN+U single point, 12 runs: from 6 s (14 atoms, 4×4×4 k-mesh, light settings) to 37 s (14 atoms, 4×4×4 k-mesh, spin-polarised) on 4 vCPUs (AMD EPYC), summing to 3.4 min.", "r²SCAN+U single point, 4 runs (spin-polarised, light settings): from 8 s (14 atoms, 4×4×4 k-mesh) to 17 s (28 atoms, 32 k-points) on 16 vCPUs (AMD EPYC), summing to 49 s.", "r²SCAN+U relaxation, 7 runs (spin-polarised): from 12 s (14 atoms, 6×6×6 k-mesh, 2 steps) to 24 s (28 atoms, 100 k-points, 5 steps) on 16 vCPUs (AMD EPYC), summing to 1.8 min.", "r²SCAN+U single point with band energies, 3 runs (28 atoms, 100 k-points, spin-polarised): from 21 s (bands at 12 k-points) to 42 s (bands at 48 k-points) on 16 vCPUs (AMD EPYC), summing to 86 s.", "Together these used 2.0 vCPU-hours."]}}